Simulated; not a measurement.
{"material": "amorphous SiO₂/largely crystalline HfO₂ with an oxide layer of 75% Sn and 25% Ag", "family": "dipole layers between amorphous silica and largely crystalline hafnia", "design": {"dopant": "Sn", "codopant": "Ag", "share": 25}, "added_cations_1e14_per_cm2": {"Ag": 1.81, "Sn": 5.44}, "method": "Learned potentials made this structure. NEP89 quenched the two films, and PET-MAD relaxed them, and then, with every mass set to 25 u, melted the middle of the stack at 5000 K, held it at 3200 K for 4.5 ps, cooled it to 1400 K in 9 ps and then to 100 K, and relaxed it. r²SCAN at 500 eV (PAW, Γ point, dipole correction) then relaxed it for up to 12 steps, towards 0.12 eV/Å. Atoms tagged 0 stayed where the potentials put them, and those tagged 2 moved as one body. The undoped stacks' and crystalline oxides' values were calculated beforehand in the DFT code, with the same PAW files. A threshold shift is the vacuum step of a blank, which is the same stack with a layer of HfO₂, less this stack's.", "check_against_measurements": "This method missed its check: for six elements, differences between mean shifts were 0.32 V off, where 0.25 was allowed and predicting no change gives 0.44. That supports a large change's direction, and not its size. The other quantities are unchecked. No measured shift was compared for Ag. No measured shift was compared for Sn.", "limits": "There is no silicon channel, gate metal or fixed charge, and the layer was put at the interface by hand. The potentials have no explicit long-range electrostatics. PET-MAD's energies favour large dipoles more than r²SCAN's do, so it probably exaggerates differences between layers. The slab's free faces can set its gap. The melt's height is fixed by an assumed volume for each oxide, which the added thickness mostly repeats.", "note": "This is one small glass. Its step scatters from glass to glass by 0.6 to 1.2 V, depending on the layer, so only the mean of many is a prediction. A state's shares are as the DFT code divides it among the atoms, and another division would give other shares.", "zero_of_the_shifts": "The blank only adds HfO₂ to HfO₂, which should shift nothing, yet its vacuum step lies 0.26 ± 0.05 V from that of the stack with no layer, for an unknown cause. So the zero of these shifts is unsure by about that much, and those from the blank were mostly more negative than the measured ones. This layer's mean shift is negative from the blank and positive from the stack with no layer, so the calculation doesn't show which way it moves a threshold.", "threshold_shift_of_all_cells_V": {"mean": -0.268, "standard_error": 0.071, "cells": 116, "mean_from_the_stack_with_no_layer": 0.018}, "r2SCAN": {"vacuum_step_hafnia_less_silica_eV": -1.868, "slab_gap_eV": 2.782, "highest_filled_state_shares": {"Si": 0.0, "O": 0.46, "Hf": 0.01, "Sn": 0.01, "Ag": 0.52}, "lowest_empty_state_shares": {"Si": 0.04, "O": 0.55, "Hf": 0.03, "Sn": 0.27, "Ag": 0.1}, "threshold_shift_V": -0.224, "largest_force_left_eV_per_angstrom": 0.062, "dopants": {"Ag": {"effective_coordination_number": 3.96, "oxygen_bond_angstrom": 2.425, "share_of_its_oxygens_on_Si": 0.5, "share_of_its_oxygens_on_Hf": 0.5}, "Sn": {"effective_coordination_number": 5.08, "oxygen_bond_angstrom": 2.032, "share_of_its_oxygens_on_Si": 0.34, "share_of_its_oxygens_on_Hf": 0.66}}, "Si_O_Si_bridges": 42, "oxygens_on_one_Si": 12, "O_O_bonds": 0}, "structure_from_the_learned_potentials": {"cell_angstrom": [10.5, 10.5, 29.0], "elements": "Si O Si Si Si O O O O Si O O Si O O O O O Si O O Si O O Si Si O Si O Si O O O O Si O O Si O Si O O O Si Si O Si Si Si O Si O O O Si O O O O O O O O Si O O O O O Si O O O Hf Hf Hf Hf Hf Hf O Hf O Hf O O O O O Hf Hf O O O O Hf O O O Hf O O O O O Hf O O O O Hf Hf Hf Hf O O O O O O O O Hf O Hf O O O Hf O O O O Hf O O O O Hf O Hf O O Hf O O O O O Sn Sn O O O Ag O Sn Sn O O Sn O O Ag O Sn", "tags": "111101100011101111100011001001100010010001111001001111000110010000110111121221211111212122211222211112121211212212112211112112211122112222221222111111111111111111111", "positions_angstrom": [[9.083, 8.449, 11.715], [1.463, 9.596, 12.725], [6.394, 7.318, 11.757], [2.676, 7.927, 9.327], [8.864, 7.868, 6.3], [10.141, 4.547, 14.312], [1.972, 6.076, 16.302], [5.533, 2.681, 6.638], [7.373, 4.471, 5.998], [2.384, 2.802, 8.853], [0.024, 1.973, 11.918], [9.255, 3.823, 10.3], [5.372, 4.448, 11.598], [10.433, 10.126, 8.528], [3.399, 9.399, 9.328], [9.119, 1.369, 9.755], [6.45, 7.692, 10.148], [3.217, 1.642, 9.606], [7.87, 7.442, 9.328], [9.747, 3.645, 5.349], [7.304, 3.575, 8.442], [9.928, 2.061, 5.729], [6.205, 5.743, 12.136], [10.392, 1.759, 14.634], [4.35, 5.27, 8.758], [6.373, 3.944, 7.148], [2.161, 7.717, 10.858], [0.784, 9.171, 7.516], [3.167, 4.187, 8.638], [3.764, 3.295, 13.582], [8.949, 8.346, 10.109], [6.188, 0.344, 5.619], [8.029, 0.079, 7.464], [1.421, 7.861, 8.202], [10.139, 2.462, 10.448], [2.064, 2.247, 7.39], [4.922, 0.519, 7.971], [5.187, 1.45, 12.024], [10.311, 8.581, 6.379], [8.949, 4.845, 6.13], [3.718, 6.763, 8.837], [3.764, 1.888, 12.731], [5.389, 8.358, 12.488], [8.552, 4.473, 9.01], [4.154, 0.34, 9.389], [1.906, 10.106, 6.833], [2.13, 1.106, 6.256], [9.458, 3.111, 14.849], [5.07, 1.144, 6.471], [5.334, 5.141, 7.489], [5.566, 9.457, 13.7], [7.877, 7.578, 12.386], [5.103, 0.491, 10.709], [8.031, 5.872, 9.578], [7.746, 10.481, 5.858], [3.649, 1.097, 5.673], [9.071, 6.394, 5.625], [5.167, 4.824, 10.057], [5.938, 2.897, 11.712], [9.815, 1.931, 7.358], [0.899, 1.515, 5.258], [4.222, 9.502, 14.575], [9.45, 4.824, 7.687], [9.256, 0.728, 8.297], [8.181, 7.773, 7.785], [7.981, 8.925, 5.419], [4.0, 4.461, 12.454], [9.013, 9.98, 12.146], [8.751, 1.072, 5.141], [1.441, 8.009, 12.312], [6.774, 8.991, 14.641], [0.995, 2.899, 9.658], [5.374, 9.002, 20.037], [7.1, 9.11, 23.43], [3.632, 10.239, 16.292], [8.85, 6.526, 22.331], [5.347, 1.275, 22.328], [3.622, 4.893, 19.741], [5.348, 6.524, 22.332], [3.378, 0.884, 18.24], [7.061, 4.96, 19.784], [5.218, 1.049, 16.444], [8.924, 2.312, 18.128], [5.02, 3.261, 14.628], [1.846, 10.405, 23.799], [8.568, 3.756, 19.437], [0.103, 5.118, 21.851], [1.952, 6.256, 20.026], [0.099, 9.113, 23.43], [1.848, 6.525, 22.335], [0.095, 10.367, 21.846], [1.78, 0.919, 20.234], [3.457, 3.443, 18.17], [3.596, 10.362, 21.844], [0.099, 3.861, 23.432], [7.1, 2.388, 22.04], [1.846, 2.711, 23.856], [5.305, 6.267, 20.258], [8.813, 7.538, 18.376], [0.272, 1.088, 18.056], [8.882, 6.204, 20.174], [8.85, 7.962, 23.857], [7.023, 6.354, 18.308], [5.348, 10.403, 23.801], [7.12, 10.226, 19.742], [0.1, 7.643, 22.04], [8.576, 7.5, 16.335], [5.194, 0.992, 20.149], [8.846, 10.404, 23.805], [3.537, 10.03, 19.752], [8.85, 1.275, 22.33], [3.599, 9.111, 23.429], [10.492, 10.108, 19.666], [1.848, 7.965, 23.859], [7.008, 8.977, 17.973], [9.823, 9.354, 17.729], [7.1, 10.361, 21.845], [3.598, 7.637, 22.043], [3.87, 6.286, 18.144], [0.131, 6.607, 18.286], [7.116, 1.328, 18.572], [5.22, 2.164, 18.346], [0.098, 2.395, 22.037], [0.513, 10.456, 16.28], [1.759, 8.961, 19.411], [7.099, 7.638, 22.041], [8.845, 5.153, 23.802], [2.043, 7.387, 17.874], [9.009, 1.004, 20.125], [1.943, 3.771, 20.236], [5.348, 2.711, 23.854], [3.595, 5.11, 21.849], [0.213, 5.058, 19.711], [5.442, 3.752, 19.717], [7.096, 5.112, 21.846], [3.598, 2.388, 22.041], [5.346, 5.152, 23.804], [3.597, 3.86, 23.432], [8.85, 2.712, 23.858], [1.846, 1.277, 22.326], [2.426, 3.747, 14.358], [5.349, 7.962, 23.855], [7.099, 3.859, 23.43], [1.848, 5.154, 23.811], [9.205, 3.257, 16.431], [6.408, 3.347, 17.142], [8.091, 0.879, 16.226], [8.794, 8.92, 19.957], [6.603, 2.235, 15.483], [1.851, 2.35, 18.761], [7.961, 2.957, 14.193], [2.159, 0.895, 15.784], [1.816, 8.959, 16.574], [8.622, 6.406, 14.4], [9.865, 9.693, 14.833], [8.08, 9.395, 16.018], [10.443, 0.387, 13.126], [10.371, 7.605, 12.174], [0.298, 3.56, 18.379], [1.424, 5.43, 14.56], [1.986, 6.919, 13.4], [3.968, 8.829, 17.889], [4.27, 4.711, 16.308], [5.928, 0.495, 13.144], [5.44, 7.59, 18.601]]}, "structure_after_r2SCAN": {"cell_angstrom": [10.5, 10.5, 29.0], "elements": "Si O Si Si Si O O O O Si O O Si O O O O O Si O O Si O O Si Si O Si O Si O O O O Si O O Si O Si O O O Si Si O Si Si Si O Si O O O Si O O O O O O O O Si O O O O O Si O O O Hf Hf Hf Hf Hf Hf O Hf O Hf O O O O O Hf Hf O O O O Hf O O O Hf O O O O O Hf O O O O Hf Hf Hf Hf O O O O O O O O Hf O Hf O O O Hf O O O O Hf O O O O Hf O Hf O O Hf O O O O O Sn Sn O O O Ag O Sn Sn O O Sn O O Ag O Sn", "tags": "111101100011101111100011001001100010010001111001001111000110010000110111121221211111212122211222211112121211212212112211112112211122112222221222111111111111111111111", "positions_angstrom": [[9.344, 8.334, 11.713], [1.726, 9.64, 12.608], [6.622, 7.363, 11.787], [2.698, 7.939, 9.291], [8.864, 7.868, 6.3], [10.686, 4.597, 14.125], [2.408, 6.321, 16.221], [5.533, 2.681, 6.638], [7.373, 4.471, 5.998], [2.384, 2.802, 8.853], [0.066, 1.988, 11.868], [9.252, 3.84, 10.298], [5.502, 4.507, 11.565], [10.433, 10.126, 8.528], [3.413, 9.416, 9.329], [9.111, 1.382, 9.747], [6.676, 7.838, 10.21], [3.198, 1.637, 9.623], [8.012, 7.424, 9.342], [9.747, 3.645, 5.349], [7.304, 3.575, 8.442], [9.928, 2.061, 5.729], [6.338, 5.796, 12.091], [10.879, 1.798, 14.49], [4.35, 5.27, 8.758], [6.373, 3.944, 7.148], [2.224, 7.683, 10.813], [0.784, 9.171, 7.516], [3.167, 4.187, 8.638], [4.155, 3.35, 13.689], [9.269, 8.087, 10.112], [6.188, 0.344, 5.619], [8.029, 0.079, 7.464], [1.421, 7.861, 8.202], [10.141, 2.484, 10.412], [2.064, 2.247, 7.39], [4.922, 0.519, 7.971], [5.402, 1.505, 11.983], [10.311, 8.581, 6.379], [8.949, 4.845, 6.13], [3.718, 6.763, 8.837], [4.085, 1.922, 12.885], [5.68, 8.421, 12.556], [8.547, 4.467, 9.0], [4.167, 0.358, 9.397], [1.906, 10.106, 6.833], [2.13, 1.106, 6.256], [9.989, 3.184, 14.686], [5.07, 1.144, 6.471], [5.334, 5.141, 7.489], [5.942, 9.6, 13.658], [8.122, 7.515, 12.408], [5.143, 0.543, 10.697], [7.96, 5.844, 9.547], [7.746, 10.481, 5.858], [3.649, 1.097, 5.673], [9.071, 6.394, 5.625], [5.177, 4.878, 10.056], [6.096, 2.963, 11.61], [9.815, 1.931, 7.358], [0.899, 1.515, 5.258], [4.601, 9.724, 14.523], [9.45, 4.824, 7.687], [9.256, 0.728, 8.297], [8.181, 7.773, 7.785], [7.981, 8.925, 5.419], [4.182, 4.478, 12.501], [9.274, 9.896, 12.037], [8.751, 1.072, 5.141], [1.685, 8.034, 12.307], [7.162, 9.187, 14.609], [0.988, 2.939, 9.63], [5.894, 9.201, 19.923], [7.631, 9.312, 23.303], [4.072, 10.488, 16.233], [9.381, 6.728, 22.204], [5.878, 1.476, 22.201], [4.151, 5.097, 19.606], [5.879, 6.726, 22.205], [3.93, 1.104, 18.165], [7.595, 5.17, 19.664], [5.725, 1.252, 16.35], [9.429, 2.526, 18.004], [5.547, 3.426, 14.542], [2.378, 10.607, 23.672], [9.106, 3.978, 19.305], [0.634, 5.319, 21.725], [2.496, 6.468, 19.887], [0.63, 9.315, 23.304], [2.379, 6.726, 22.208], [0.626, 10.569, 21.72], [2.303, 1.153, 20.102], [4.002, 3.648, 18.04], [4.128, 10.564, 21.717], [0.63, 4.063, 23.306], [7.631, 2.589, 21.914], [2.377, 2.913, 23.729], [5.827, 6.477, 20.129], [9.332, 7.742, 18.265], [0.777, 1.302, 17.947], [9.399, 6.41, 20.05], [9.381, 8.164, 23.731], [7.536, 6.565, 18.194], [5.879, 10.605, 23.674], [7.648, 10.418, 19.629], [0.631, 7.845, 21.913], [9.064, 7.669, 16.24], [5.735, 1.195, 20.034], [9.378, 10.605, 23.678], [4.056, 10.232, 19.65], [9.381, 1.477, 22.203], [4.13, 9.312, 23.302], [11.008, 10.326, 19.541], [2.379, 8.166, 23.732], [7.504, 9.177, 17.857], [10.283, 9.595, 17.604], [7.632, 10.562, 21.718], [4.129, 7.839, 21.916], [4.401, 6.494, 17.996], [0.649, 6.845, 18.2], [7.647, 1.513, 18.466], [5.76, 2.368, 18.248], [0.629, 2.597, 21.911], [0.953, 10.708, 16.14], [2.269, 9.192, 19.308], [7.631, 7.839, 21.914], [9.377, 5.355, 23.675], [2.556, 7.616, 17.752], [9.533, 1.218, 20.009], [2.471, 3.986, 20.082], [5.88, 2.913, 23.728], [4.126, 5.312, 21.722], [0.738, 5.27, 19.584], [5.978, 3.968, 19.585], [7.627, 5.313, 21.72], [4.129, 2.59, 21.914], [5.878, 5.354, 23.678], [4.128, 4.061, 23.305], [9.381, 2.914, 23.731], [2.377, 1.478, 22.2], [2.93, 3.843, 14.617], [5.88, 8.164, 23.728], [7.63, 4.061, 23.303], [2.379, 5.356, 23.684], [9.781, 3.387, 16.27], [7.012, 3.524, 17.039], [8.595, 1.043, 16.11], [9.317, 9.126, 19.847], [7.127, 2.397, 15.381], [2.377, 2.563, 18.599], [8.479, 3.044, 14.058], [2.625, 1.199, 15.812], [2.282, 9.228, 16.487], [9.157, 6.437, 14.422], [10.275, 9.798, 14.74], [8.538, 9.558, 15.929], [10.679, 0.375, 12.996], [10.618, 7.576, 12.349], [0.824, 3.782, 18.243], [1.91, 5.524, 14.533], [2.392, 7.016, 13.361], [4.457, 9.032, 17.792], [4.957, 4.996, 16.203], [6.307, 0.577, 12.989], [5.952, 7.798, 18.478]]}, "run_times": ["melt and quench of 2 cells with the learned potential PET-MAD, 64 runs (165 atoms): 2,189 to 5,012 s each on 4 vCPUs (AMD EPYC, Intel Xeon).", "r²SCAN relaxation, 127 runs (165 atoms): 136 to 1,533 s each on 16 vCPUs (AMD EPYC, Intel Xeon).", "HSE06 single point, 4 runs (165 atoms): 758 to 1,166 s each on 16 vCPUs (Intel Xeon)."]}